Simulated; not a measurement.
{"series": "abstraction by a radical, as the reaction changes (crystal: Si; face: (001)-2×1; cover of the other sites: Cl; at a surface Ge atom next to Ge)", "what_changes": "the reaction", "about": "These values are gathered from the members' own records, and the series may have further members that aren't given here. A pair of members is compared in the methods that have both. The methods disagree on it if two put it in opposite orders, each by more than any stated margin, and it's otherwise too close to tell if one is within that margin. Signs are counted likewise. A percentage is null where the mean size is within the margin. Agreement between methods doesn't show that they're right.", "quantities": [{"quantity": "the barrier from the lowest earlier minimum on the surface to the saddle, in eV", "methods_and_checks": ["Plane-wave PAW DFT on slabs in the DFT code, with no zero-point terms. A learned potential proposed the structures, r²SCAN+rVV10 converged them, and any other method is a single point on those. This sort of step missed our check against measurements. Against 3 measured activation energies for an H atom to take hydrogen from silicon or diamond, with zero-point terms added and the lowest of our mechanisms for each, r²SCAN+rVV10 was off by 0.15 eV on average (131% of their mean size), and too low in each. Most of that error is diamond's, as silicon has almost no barrier. RPBE has no dispersion term, so can put a state that dispersion binds, as it does a large adsorbed molecule, far too high. The methods' agreement is therefore also counted without it. A value “on a cluster” is a hybrid's on the slab, corrected to the named method on a cluster that is cut from it, and so isn't independent of that hybrid's."], "members": [{"member": "H(g) + Cl* → HCl(g)", "r²SCAN+rVV10": 0.07, "CCSD(T) on a cluster": 0.24, "HSE06-D3(BJ)": 0.15, "rev-vdW-DF2": 0.02, "RPBE": 0.05, "ωB97M-V on a cluster": 0.25}, {"member": "SiH₃(g) + Cl* → SiH₃Cl(g)", "note": "Its own record lists a doubt.", "r²SCAN+rVV10": 0.0, "CCSD(T) on a cluster": 0.03, "HSE06-D3(BJ)": 0.0, "rev-vdW-DF2": -0.02, "RPBE": 0.0, "ωB97M-V on a cluster": 0.02}], "agreement": {"margin": 0.03, "all methods but CCSD(T) on a cluster and RPBE and ωB97M-V on a cluster": {"on_each_member's_sign": {"agree": 0, "disagree": 0, "too_close_to_tell": 2}, "on_each_pair's_order": {"agree": 1, "disagree": 0}}, "all methods": {"on_each_member's_sign": {"agree": 0, "disagree": 0, "too_close_to_tell": 2}, "on_each_pair's_order": {"agree": 1, "disagree": 0}}, "HSE06-D3(BJ) against r²SCAN+rVV10": {"on_each_member's_sign": {"agree": 1, "disagree": 0, "too_close_to_tell": 1}, "on_each_pair's_order": {"agree": 1, "disagree": 0}, "mean_difference": 0.04, "mean_absolute_difference_as_percent_of_the_mean_size": 114.3, "mean_absolute_difference_in_changes_between_members_as_percent_of_their_mean_size": 114.3}, "rev-vdW-DF2 against r²SCAN+rVV10": {"on_each_member's_sign": {"agree": 0, "disagree": 0, "too_close_to_tell": 2}, "on_each_pair's_order": {"agree": 1, "disagree": 0}, "mean_difference": -0.035, "mean_absolute_difference_as_percent_of_the_mean_size": 100.0, "mean_absolute_difference_in_changes_between_members_as_percent_of_their_mean_size": 42.9}, "CCSD(T) on a cluster against r²SCAN+rVV10": {"on_each_member's_sign": {"agree": 1, "disagree": 0, "too_close_to_tell": 1}, "on_each_pair's_order": {"agree": 1, "disagree": 0}, "mean_difference": 0.1, "mean_absolute_difference_as_percent_of_the_mean_size": 285.7, "mean_absolute_difference_in_changes_between_members_as_percent_of_their_mean_size": 200.0}, "RPBE against r²SCAN+rVV10": {"on_each_member's_sign": {"agree": 1, "disagree": 0, "too_close_to_tell": 1}, "on_each_pair's_order": {"agree": 1, "disagree": 0}, "mean_difference": -0.01, "mean_absolute_difference_as_percent_of_the_mean_size": 28.6, "mean_absolute_difference_in_changes_between_members_as_percent_of_their_mean_size": 28.6}, "ωB97M-V on a cluster against r²SCAN+rVV10": {"on_each_member's_sign": {"agree": 1, "disagree": 0, "too_close_to_tell": 1}, "on_each_pair's_order": {"agree": 1, "disagree": 0}, "mean_difference": 0.1, "mean_absolute_difference_as_percent_of_the_mean_size": 285.7, "mean_absolute_difference_in_changes_between_members_as_percent_of_their_mean_size": 228.6}}}, {"quantity": "the largest rise on the whole way from the reactants to the products, any desorption included, in eV", "methods_and_checks": ["Plane-wave PAW DFT on slabs in the DFT code, with no zero-point terms. A learned potential proposed the structures, r²SCAN+rVV10 converged them, and any other method is a single point on those. This sort of step missed our check against measurements. Against 3 measured activation energies for an H atom to take hydrogen from silicon or diamond, with zero-point terms added and the lowest of our mechanisms for each, r²SCAN+rVV10 was off by 0.15 eV on average (131% of their mean size), and too low in each. Most of that error is diamond's, as silicon has almost no barrier. RPBE has no dispersion term, so can put a state that dispersion binds, as it does a large adsorbed molecule, far too high. The methods' agreement is therefore also counted without it. A value “on a cluster” is a hybrid's on the slab, corrected to the named method on a cluster that is cut from it, and so isn't independent of that hybrid's."], "members": [{"member": "H(g) + Cl* → HCl(g)", "r²SCAN+rVV10": 0.27, "CCSD(T) on a cluster": 0.26, "HSE06-D3(BJ)": 0.3, "rev-vdW-DF2": 0.28, "RPBE": 0.13, "ωB97M-V on a cluster": 0.28}, {"member": "SiH₃(g) + Cl* → SiH₃Cl(g)", "note": "Its own record lists a doubt.", "r²SCAN+rVV10": 0.25, "CCSD(T) on a cluster": 0.3, "HSE06-D3(BJ)": 0.33, "rev-vdW-DF2": 0.26, "RPBE": 0.06, "ωB97M-V on a cluster": 0.31}], "agreement": {"margin": 0.03, "all methods but CCSD(T) on a cluster and RPBE and ωB97M-V on a cluster": {"on_each_member's_sign": {"agree": 2, "disagree": 0}, "on_each_pair's_order": {"agree": 0, "disagree": 0, "too_close_to_tell": 1}}, "all methods": {"on_each_member's_sign": {"agree": 2, "disagree": 0}, "on_each_pair's_order": {"agree": 0, "disagree": 1}}, "HSE06-D3(BJ) against r²SCAN+rVV10": {"on_each_member's_sign": {"agree": 2, "disagree": 0}, "on_each_pair's_order": {"agree": 0, "disagree": 0, "too_close_to_tell": 1}, "mean_difference": 0.055, "mean_absolute_difference_as_percent_of_the_mean_size": 21.2, "mean_absolute_difference_in_changes_between_members_as_percent_of_their_mean_size": null}, "rev-vdW-DF2 against r²SCAN+rVV10": {"on_each_member's_sign": {"agree": 2, "disagree": 0}, "on_each_pair's_order": {"agree": 0, "disagree": 0, "too_close_to_tell": 1}, "mean_difference": 0.01, "mean_absolute_difference_as_percent_of_the_mean_size": 3.8, "mean_absolute_difference_in_changes_between_members_as_percent_of_their_mean_size": null}, "CCSD(T) on a cluster against r²SCAN+rVV10": {"on_each_member's_sign": {"agree": 2, "disagree": 0}, "on_each_pair's_order": {"agree": 0, "disagree": 0, "too_close_to_tell": 1}, "mean_difference": 0.02, "mean_absolute_difference_as_percent_of_the_mean_size": 11.5, "mean_absolute_difference_in_changes_between_members_as_percent_of_their_mean_size": null}, "RPBE against r²SCAN+rVV10": {"on_each_member's_sign": {"agree": 2, "disagree": 0}, "on_each_pair's_order": {"agree": 0, "disagree": 0, "too_close_to_tell": 1}, "mean_difference": -0.165, "mean_absolute_difference_as_percent_of_the_mean_size": 63.5, "mean_absolute_difference_in_changes_between_members_as_percent_of_their_mean_size": null}, "ωB97M-V on a cluster against r²SCAN+rVV10": {"on_each_member's_sign": {"agree": 2, "disagree": 0}, "on_each_pair's_order": {"agree": 0, "disagree": 0, "too_close_to_tell": 1}, "mean_difference": 0.035, "mean_absolute_difference_as_percent_of_the_mean_size": 13.5, "mean_absolute_difference_in_changes_between_members_as_percent_of_their_mean_size": null}}}, {"quantity": "the saddle's energy from the gas, in eV", "methods_and_checks": ["Plane-wave PAW DFT on slabs in the DFT code, with no zero-point terms. A learned potential proposed the structures, r²SCAN+rVV10 converged them, and any other method is a single point on those. This sort of step missed our check against measurements. Against 3 measured activation energies for an H atom to take hydrogen from silicon or diamond, with zero-point terms added and the lowest of our mechanisms for each, r²SCAN+rVV10 was off by 0.15 eV on average (131% of their mean size), and too low in each. Most of that error is diamond's, as silicon has almost no barrier. RPBE has no dispersion term, so can put a state that dispersion binds, as it does a large adsorbed molecule, far too high. The methods' agreement is therefore also counted without it. A value “on a cluster” is a hybrid's on the slab, corrected to the named method on a cluster that is cut from it, and so isn't independent of that hybrid's."], "members": [{"member": "H(g) + Cl* → HCl(g)", "r²SCAN+rVV10": 0.0, "CCSD(T) on a cluster": 0.22, "HSE06-D3(BJ)": 0.13, "rev-vdW-DF2": -0.05, "RPBE": 0.13, "ωB97M-V on a cluster": 0.26}, {"member": "SiH₃(g) + Cl* → SiH₃Cl(g)", "note": "Its own record lists a doubt.", "r²SCAN+rVV10": -0.15, "CCSD(T) on a cluster": -0.11, "HSE06-D3(BJ)": -0.19, "rev-vdW-DF2": -0.22, "RPBE": 0.06, "ωB97M-V on a cluster": -0.12}], "agreement": {"margin": 0.03, "all methods but CCSD(T) on a cluster and RPBE and ωB97M-V on a cluster": {"on_each_member's_sign": {"agree": 1, "disagree": 1}, "on_each_pair's_order": {"agree": 1, "disagree": 0}}, "all methods": {"on_each_member's_sign": {"agree": 0, "disagree": 2}, "on_each_pair's_order": {"agree": 1, "disagree": 0}}, "HSE06-D3(BJ) against r²SCAN+rVV10": {"on_each_member's_sign": {"agree": 1, "disagree": 0, "too_close_to_tell": 1}, "on_each_pair's_order": {"agree": 1, "disagree": 0}, "mean_difference": 0.045, "mean_absolute_difference_as_percent_of_the_mean_size": 113.3, "mean_absolute_difference_in_changes_between_members_as_percent_of_their_mean_size": 113.3}, "rev-vdW-DF2 against r²SCAN+rVV10": {"on_each_member's_sign": {"agree": 1, "disagree": 0, "too_close_to_tell": 1}, "on_each_pair's_order": {"agree": 1, "disagree": 0}, "mean_difference": -0.06, "mean_absolute_difference_as_percent_of_the_mean_size": 80.0, "mean_absolute_difference_in_changes_between_members_as_percent_of_their_mean_size": 13.3}, "CCSD(T) on a cluster against r²SCAN+rVV10": {"on_each_member's_sign": {"agree": 1, "disagree": 0, "too_close_to_tell": 1}, "on_each_pair's_order": {"agree": 1, "disagree": 0}, "mean_difference": 0.13, "mean_absolute_difference_as_percent_of_the_mean_size": 173.3, "mean_absolute_difference_in_changes_between_members_as_percent_of_their_mean_size": 120.0}, "RPBE against r²SCAN+rVV10": {"on_each_member's_sign": {"agree": 0, "disagree": 1, "too_close_to_tell": 1}, "on_each_pair's_order": {"agree": 1, "disagree": 0}, "mean_difference": 0.17, "mean_absolute_difference_as_percent_of_the_mean_size": 226.7, "mean_absolute_difference_in_changes_between_members_as_percent_of_their_mean_size": 53.3}, "ωB97M-V on a cluster against r²SCAN+rVV10": {"on_each_member's_sign": {"agree": 1, "disagree": 0, "too_close_to_tell": 1}, "on_each_pair's_order": {"agree": 1, "disagree": 0}, "mean_difference": 0.145, "mean_absolute_difference_as_percent_of_the_mean_size": 193.3, "mean_absolute_difference_in_changes_between_members_as_percent_of_their_mean_size": 153.3}}}, {"quantity": "the adsorption energy, in eV", "methods_and_checks": ["Plane-wave PAW DFT on slabs in the DFT code, with no zero-point terms. A learned potential proposed the structures, r²SCAN+rVV10 converged them, and any other method is a single point on those. This sort of step missed our check against measurements. Against 3 measured activation energies for an H atom to take hydrogen from silicon or diamond, with zero-point terms added and the lowest of our mechanisms for each, r²SCAN+rVV10 was off by 0.15 eV on average (131% of their mean size), and too low in each. Most of that error is diamond's, as silicon has almost no barrier. RPBE has no dispersion term, so can put a state that dispersion binds, as it does a large adsorbed molecule, far too high. The methods' agreement is therefore also counted without it. A value “on a cluster” is a hybrid's on the slab, corrected to the named method on a cluster that is cut from it, and so isn't independent of that hybrid's."], "members": [{"member": "H(g) + Cl* → HCl(g)", "r²SCAN+rVV10": -0.07, "CCSD(T) on a cluster": -0.02, "HSE06-D3(BJ)": -0.02, "rev-vdW-DF2": -0.07, "RPBE": 0.07, "ωB97M-V on a cluster": 0.01}, {"member": "SiH₃(g) + Cl* → SiH₃Cl(g)", "note": "Its own record lists a doubt.", "r²SCAN+rVV10": -0.15, "CCSD(T) on a cluster": -0.13, "HSE06-D3(BJ)": -0.19, "rev-vdW-DF2": -0.2, "RPBE": 0.06, "ωB97M-V on a cluster": -0.14}], "agreement": {"margin": 0.03, "all methods but CCSD(T) on a cluster and RPBE and ωB97M-V on a cluster": {"on_each_member's_sign": {"agree": 1, "disagree": 0, "too_close_to_tell": 1}, "on_each_pair's_order": {"agree": 1, "disagree": 0}}, "all methods": {"on_each_member's_sign": {"agree": 0, "disagree": 2}, "on_each_pair's_order": {"agree": 0, "disagree": 0, "too_close_to_tell": 1}}, "HSE06-D3(BJ) against r²SCAN+rVV10": {"on_each_member's_sign": {"agree": 1, "disagree": 0, "too_close_to_tell": 1}, "on_each_pair's_order": {"agree": 1, "disagree": 0}, "mean_difference": 0.005, "mean_absolute_difference_as_percent_of_the_mean_size": 40.9, "mean_absolute_difference_in_changes_between_members_as_percent_of_their_mean_size": 112.5}, "rev-vdW-DF2 against r²SCAN+rVV10": {"on_each_member's_sign": {"agree": 2, "disagree": 0}, "on_each_pair's_order": {"agree": 1, "disagree": 0}, "mean_difference": -0.025, "mean_absolute_difference_as_percent_of_the_mean_size": 22.7, "mean_absolute_difference_in_changes_between_members_as_percent_of_their_mean_size": 62.5}, "CCSD(T) on a cluster against r²SCAN+rVV10": {"on_each_member's_sign": {"agree": 1, "disagree": 0, "too_close_to_tell": 1}, "on_each_pair's_order": {"agree": 1, "disagree": 0}, "mean_difference": 0.035, "mean_absolute_difference_as_percent_of_the_mean_size": 31.8, "mean_absolute_difference_in_changes_between_members_as_percent_of_their_mean_size": 37.5}, "RPBE against r²SCAN+rVV10": {"on_each_member's_sign": {"agree": 0, "disagree": 2}, "on_each_pair's_order": {"agree": 0, "disagree": 0, "too_close_to_tell": 1}, "mean_difference": 0.175, "mean_absolute_difference_as_percent_of_the_mean_size": 159.1, "mean_absolute_difference_in_changes_between_members_as_percent_of_their_mean_size": 87.5}, "ωB97M-V on a cluster against r²SCAN+rVV10": {"on_each_member's_sign": {"agree": 1, "disagree": 0, "too_close_to_tell": 1}, "on_each_pair's_order": {"agree": 1, "disagree": 0}, "mean_difference": 0.045, "mean_absolute_difference_as_percent_of_the_mean_size": 40.9, "mean_absolute_difference_in_changes_between_members_as_percent_of_their_mean_size": 87.5}}}, {"quantity": "the reaction energy, in eV", "methods_and_checks": ["Plane-wave PAW DFT on slabs in the DFT code, with no zero-point terms. A learned potential proposed the structures, r²SCAN+rVV10 converged them, and any other method is a single point on those. This sort of step missed our check against measurements. Against 3 measured activation energies for an H atom to take hydrogen from silicon or diamond, with zero-point terms added and the lowest of our mechanisms for each, r²SCAN+rVV10 was off by 0.15 eV on average (131% of their mean size), and too low in each. Most of that error is diamond's, as silicon has almost no barrier. RPBE has no dispersion term, so can put a state that dispersion binds, as it does a large adsorbed molecule, far too high. The methods' agreement is therefore also counted without it. A value “on a cluster” is a hybrid's on the slab, corrected to the named method on a cluster that is cut from it, and so isn't independent of that hybrid's."], "members": [{"member": "H(g) + Cl* → HCl(g)", "r²SCAN+rVV10": -0.9, "CCSD(T) on a cluster": -0.91, "HSE06-D3(BJ)": -0.84, "rev-vdW-DF2": -1.05, "RPBE": -1.26, "ωB97M-V on a cluster": -0.9}, {"member": "SiH₃(g) + Cl* → SiH₃Cl(g)", "note": "Its own record lists a doubt.", "r²SCAN+rVV10": -1.01, "CCSD(T) on a cluster": -1.08, "HSE06-D3(BJ)": -1.01, "rev-vdW-DF2": -1.05, "RPBE": -1.25, "ωB97M-V on a cluster": -1.15}], "agreement": {"margin": 0.03, "all methods but CCSD(T) on a cluster and RPBE and ωB97M-V on a cluster": {"on_each_member's_sign": {"agree": 2, "disagree": 0}, "on_each_pair's_order": {"agree": 0, "disagree": 0, "too_close_to_tell": 1}}, "all methods": {"on_each_member's_sign": {"agree": 2, "disagree": 0}, "on_each_pair's_order": {"agree": 0, "disagree": 0, "too_close_to_tell": 1}}, "HSE06-D3(BJ) against r²SCAN+rVV10": {"on_each_member's_sign": {"agree": 2, "disagree": 0}, "on_each_pair's_order": {"agree": 1, "disagree": 0}, "mean_difference": 0.03, "mean_absolute_difference_as_percent_of_the_mean_size": 3.1, "mean_absolute_difference_in_changes_between_members_as_percent_of_their_mean_size": 54.5}, "rev-vdW-DF2 against r²SCAN+rVV10": {"on_each_member's_sign": {"agree": 2, "disagree": 0}, "on_each_pair's_order": {"agree": 0, "disagree": 0, "too_close_to_tell": 1}, "mean_difference": -0.095, "mean_absolute_difference_as_percent_of_the_mean_size": 9.9, "mean_absolute_difference_in_changes_between_members_as_percent_of_their_mean_size": 100.0}, "CCSD(T) on a cluster against r²SCAN+rVV10": {"on_each_member's_sign": {"agree": 2, "disagree": 0}, "on_each_pair's_order": {"agree": 1, "disagree": 0}, "mean_difference": -0.04, "mean_absolute_difference_as_percent_of_the_mean_size": 4.2, "mean_absolute_difference_in_changes_between_members_as_percent_of_their_mean_size": 54.5}, "RPBE against r²SCAN+rVV10": {"on_each_member's_sign": {"agree": 2, "disagree": 0}, "on_each_pair's_order": {"agree": 0, "disagree": 0, "too_close_to_tell": 1}, "mean_difference": -0.3, "mean_absolute_difference_as_percent_of_the_mean_size": 31.4, "mean_absolute_difference_in_changes_between_members_as_percent_of_their_mean_size": 109.1}, "ωB97M-V on a cluster against r²SCAN+rVV10": {"on_each_member's_sign": {"agree": 2, "disagree": 0}, "on_each_pair's_order": {"agree": 1, "disagree": 0}, "mean_difference": -0.07, "mean_absolute_difference_as_percent_of_the_mean_size": 7.3, "mean_absolute_difference_in_changes_between_members_as_percent_of_their_mean_size": 127.3}}}]}